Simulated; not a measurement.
{"series": "La on Ta's site in different crystals", "what_changes": "the host, in order of its band gap", "about": "These values are gathered from the members' own records, and the series may have further members that aren't given here. A pair of members is compared in the methods that have both. The methods disagree on it if two put it in opposite orders, each by more than any stated margin, and it's otherwise too close to tell if one is within that margin. Signs are counted likewise. A percentage is null where the mean size is within the margin. Agreement between methods doesn't show that they're right.", "quantities": [{"quantity": "the donor level, at which it stops being positive, in eV below the conduction-band bottom", "methods_and_checks": ["Each member is one guest atom in a supercell at one k-point, corrected for the cell's size, and usually by a larger cell in r²SCAN, which in narrow gaps has four. With VASP its structures were searched for in PBEsol and relaxed in r²SCAN, with rVV10 where that is named. The hybrids HSE06 and DD-RSH-CAM, in our DFT code, start mainly from those and from each other's, and r²SCAN's levels are set against HSE06's band edges, so the three aren't independent. Spin–orbit coupling is left out. Where an element has several sites, members may be on different ones. A value that isn't settled is left out, and the members' own records have further doubts. On 104 measured levels r²SCAN was 14% of the gap off on average, which passed our mark. It missed on 3d metals on a site and in Ge. On 105 measured levels HSE06 was 13% of the gap off on average, which passed our mark. It missed on 3d metals on a site, on interstitials and in Ge. On 98 measured levels DD-RSH-CAM was 16% of the gap off on average, which passed our mark. It missed on 3d metals on a site, on interstitials, in Ge, on single acceptors, on interstitial hydrogen and on 3d metals. The tests of the method as it's run here weren't blind: the calculation, and our rules for which values count, were refined after results on those cases had been seen, though nothing was fitted to them. In earlier blind tests against measurement, all three passed our mark on hydrogen and missed it on single donors, and r²SCAN passed it on 3d metals and missed it on single acceptors. A level in the gap is never negative, so the tally of signs says nothing here."], "members": [{"member": "Ta3N5 (Cmcm)", "note": "It is (+4/0) in each method.", "r²SCAN": 1.56, "HSE06": 1.54, "DD-RSH-CAM": 1.48}, {"member": "Ta2O5 (C2/c)", "note": "It is (+2/0) in each method.", "r²SCAN": 3.59, "HSE06": 3.49, "DD-RSH-CAM": 3.75}, {"member": "LiTaO3 (R3c)", "note": "It is (+2/−1) in r²SCAN. It is (+2/−2) in HSE06 and DD-RSH-CAM. It rests on a trapped carrier's orbital in r²SCAN.", "r²SCAN": 4.08, "HSE06": 3.93, "DD-RSH-CAM": 4.23}], "agreement": {"margin": 0.05, "all methods": {"on_each_member's_sign": {"agree": 3, "disagree": 0}, "on_each_pair's_order": {"agree": 3, "disagree": 0}}, "HSE06 against r²SCAN": {"on_each_member's_sign": {"agree": 3, "disagree": 0}, "on_each_pair's_order": {"agree": 3, "disagree": 0}, "mean_difference": -0.09, "mean_absolute_difference_as_percent_of_the_mean_size": 2.9, "mean_absolute_difference_in_changes_between_members_as_percent_of_their_mean_size": 5.2}, "DD-RSH-CAM against r²SCAN": {"on_each_member's_sign": {"agree": 3, "disagree": 0}, "on_each_pair's_order": {"agree": 3, "disagree": 0}, "mean_difference": 0.0767, "mean_absolute_difference_as_percent_of_the_mean_size": 4.2, "mean_absolute_difference_in_changes_between_members_as_percent_of_their_mean_size": 9.5}}}, {"quantity": "the acceptor level, at which it turns negative, in eV above the valence-band top", "methods_and_checks": ["Each member is one guest atom in a supercell at one k-point, corrected for the cell's size, and usually by a larger cell in r²SCAN, which in narrow gaps has four. With VASP its structures were searched for in PBEsol and relaxed in r²SCAN, with rVV10 where that is named. The hybrids HSE06 and DD-RSH-CAM, in our DFT code, start mainly from those and from each other's, and r²SCAN's levels are set against HSE06's band edges, so the three aren't independent. Spin–orbit coupling is left out. Where an element has several sites, members may be on different ones. A value that isn't settled is left out, and the members' own records have further doubts. On 104 measured levels r²SCAN was 14% of the gap off on average, which passed our mark. It missed on 3d metals on a site and in Ge. On 105 measured levels HSE06 was 13% of the gap off on average, which passed our mark. It missed on 3d metals on a site, on interstitials and in Ge. On 98 measured levels DD-RSH-CAM was 16% of the gap off on average, which passed our mark. It missed on 3d metals on a site, on interstitials, in Ge, on single acceptors, on interstitial hydrogen and on 3d metals. The tests of the method as it's run here weren't blind: the calculation, and our rules for which values count, were refined after results on those cases had been seen, though nothing was fitted to them. In earlier blind tests against measurement, all three passed our mark on hydrogen and missed it on single donors, and r²SCAN passed it on 3d metals and missed it on single acceptors. A level in the gap is never negative, so the tally of signs says nothing here."], "members": [{"member": "Ta3N5 (Cmcm)", "note": "It is (0/−2) in each method.", "r²SCAN": 1.33, "HSE06": 1.42, "DD-RSH-CAM": 1.48}, {"member": "Ta2O5 (C2/c)", "note": "It is (0/−2) in each method.", "r²SCAN": 1.59, "HSE06": 1.69, "DD-RSH-CAM": 2.32}, {"member": "LiTaO3 (R3c)", "note": "It is (+2/−1) in r²SCAN. It is (+2/−2) in HSE06 and DD-RSH-CAM. It rests on a trapped carrier's orbital in r²SCAN.", "r²SCAN": 1.35, "HSE06": 1.5, "DD-RSH-CAM": 2.31}], "agreement": {"margin": 0.05, "all methods": {"on_each_member's_sign": {"agree": 3, "disagree": 0}, "on_each_pair's_order": {"agree": 1, "disagree": 0, "too_close_to_tell": 2}}, "HSE06 against r²SCAN": {"on_each_member's_sign": {"agree": 3, "disagree": 0}, "on_each_pair's_order": {"agree": 2, "disagree": 0, "too_close_to_tell": 1}, "mean_difference": 0.113, "mean_absolute_difference_as_percent_of_the_mean_size": 8.0, "mean_absolute_difference_in_changes_between_members_as_percent_of_their_mean_size": 23.1}, "DD-RSH-CAM against r²SCAN": {"on_each_member's_sign": {"agree": 3, "disagree": 0}, "on_each_pair's_order": {"agree": 1, "disagree": 0, "too_close_to_tell": 2}, "mean_difference": 0.613, "mean_absolute_difference_as_percent_of_the_mean_size": 43.1, "mean_absolute_difference_in_changes_between_members_as_percent_of_their_mean_size": 311.5}}}, {"quantity": "formation energy from the elements at 0 K, with the Fermi level in mid-gap, in eV", "methods_and_checks": ["The guest comes from its element at 0 K, and any atom that it replaces returns to its own, so no compound limits their chemical potentials. The Fermi level is in the middle of HSE06's gap, and each method has its own lowest charge there. The elements have r²SCAN's structures and magnetic orders in each method, but for weak moments and moves worth under 0.05 eV, and any change that r²SCAN found in a larger supercell is added in each. Unless it's noted otherwise, the r²SCAN and rev-vdW-DF2 values are VASP's, shifted by our DFT code's difference from it on single points in r²SCAN. The HSE06 value comes from the same code and supercells as its levels, with no dispersion forces. The rev-vdW-DF2 value comes from single points in VASP on r²SCAN's structures and spins, at each charge within 0.5 eV of the lowest in r²SCAN. HSE06's and rev-vdW-DF2's formation energies haven't been checked against measurements."], "members": [{"member": "Ta3N5 (Cmcm)", "note": "HSE06's value rests on elemental La and Ta, and a hybrid is poorly suited to a metal with partly filled d bands.", "r²SCAN": 2.79, "HSE06": 2.71, "rev-vdW-DF2": 2.61}, {"member": "Ta2O5 (C2/c)", "note": "HSE06's value rests on elemental La and Ta, and a hybrid is poorly suited to a metal with partly filled d bands.", "r²SCAN": 2.29, "HSE06": 2.36, "rev-vdW-DF2": 2.15}, {"member": "LiTaO3 (R3c)", "note": "HSE06's value rests on elemental La and Ta, and a hybrid is poorly suited to a metal with partly filled d bands.", "r²SCAN": 2.92, "HSE06": 2.94, "rev-vdW-DF2": 2.77}], "agreement": {"margin": 0.1, "all methods": {"on_each_member's_sign": {"agree": 3, "disagree": 0}, "on_each_pair's_order": {"agree": 3, "disagree": 0}}, "HSE06 against r²SCAN": {"on_each_member's_sign": {"agree": 3, "disagree": 0}, "on_each_pair's_order": {"agree": 3, "disagree": 0}, "mean_difference": 0.00333, "mean_absolute_difference_as_percent_of_the_mean_size": 2.1, "mean_absolute_difference_in_changes_between_members_as_percent_of_their_mean_size": 23.8}, "rev-vdW-DF2 against r²SCAN": {"on_each_member's_sign": {"agree": 3, "disagree": 0}, "on_each_pair's_order": {"agree": 3, "disagree": 0}, "mean_difference": -0.157, "mean_absolute_difference_as_percent_of_the_mean_size": 5.9, "mean_absolute_difference_in_changes_between_members_as_percent_of_their_mean_size": 6.3}}}]}